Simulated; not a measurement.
{"formula": "ScNi6As4", "space_group": "P-6m2", "property": "plasma frequency and Fermi velocity", "method": {"name": "r²SCAN", "program": "The DFT code and BoltzTraP2 26.3.1", "known_error": "In our tests on 28 metals, its plasma frequencies missed the measured ones by 13% in the median and were mostly too high, most of all in the magnets Fe and FeSn, at 1.7 and 2.6 times the measured."}, "notes": ["BoltzTraP2 interpolated the bands from 140 irreducible k-points. The sums over the Fermi surface are at 300 K, without spin–orbit coupling. The plasma frequency is Drude's, unscreened. All electrons are taken to have one mean free path λ, which isn't calculated. Correlations that make electrons heavier are left out."], "structure": {"cell": {"a": 6.825, "c": 3.627}, "sites": [["Sc", "1a", 0, 0, 0], ["Ni", "3j", 0.5382, 0.4618, 0], ["Ni", "3k", 0.2014, 0.7986, 0.5], ["As", "1c", "1/3", "2/3", 0], ["As", "3k", 0.8167, 0.1833, 0.5]], "relaxed_in": "r²SCAN", "starting_structure": "a calculated one from the Alexandria database"}, "values": {"plasma_frequency_eV": 3.26, "rms_fermi_velocity_1e5_m_per_s": 3.48, "resistivity_times_mean_free_path_1e-16_ohm_m2": 17.4, "lowest_plasma_frequency_eV": 2.9, "highest_plasma_frequency_eV": 3.88, "resistivity_times_mean_free_path_along_best_axis_1e-16_ohm_m2": 12.7, "resistivity_times_mean_free_path_along_worst_axis_1e-16_ohm_m2": 21.4}, "ground_state": {"method": "r²SCAN", "program": "dft", "energy_above_hull_meV_per_atom": 53, "magnetic_order": "none"}, "notes_on_the_results": {"notes": ["The plasma frequency is 2.90 eV in the ab plane and 3.88 along c, with a root mean square of 3.26. On their own k-mesh, these sums have 0.45 states per eV and atom at the Fermi level.", "The resistivity times λ is 21.4 × 10⁻¹⁶ Ω m² in the ab plane and 12.7 along c, with a harmonic mean of 17.4."]}, "run_times": {"this_property": ["r²SCAN single point with band energies (11 atoms, 396 k-points, bands at 56 k-points): 21 s on 4 vCPUs (AMD EPYC).", "r²SCAN single point with band energies, 2 runs (11 atoms, 396 k-points): 9 s (bands at 140 k-points) and 32 s (bands at 320 k-points) on 16 vCPUs.", "BoltzTraP2, band interpolation and Boltzmann transport, 2 runs (11 atoms, 7 bands): 6 s (56 irreducible k-points) and 6 s (140 irreducible k-points) on 4 vCPUs (Intel Xeon).", "Together these used 13 vCPU-minutes."]}}